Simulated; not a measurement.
{"formula": "Sr3Co2O5Cl2", "space_group": "Imm2", "property": "surface energy and band edges", "of": {"face": "(1 1 0)", "terminations": ["CoO, with O at 0.34 Å beneath it as cut", "Cl, with Sr at 0.57 Å beneath it as cut"]}, "method": {"name": "r²SCAN+U (U = 2.3 eV on Co) on a slab", "program": "dft", "known_error": "Magnets with a gap are untested, and on ten faces of other crystals ionisation energies were on average 0.8 eV too low in r²SCAN and 0.4 eV off in HSE06, and up to 1.7 and 1.1 too low. No slab in those tests had a U."}, "notes": ["The slab was started in the crystal's magnetic order, and no other was tried at the face.", "The moments are sizes, for each element's outermost atoms, however deep those lie. Each is within a sphere whose radius is about 0.4 of its atom's shortest bond, so a change in that bond at the face changes the value by that alone.", "The cut breaks 13.1 Sr–O (2.53 to 3.01 Å), 8.7 Sr–Cl (3.01 Å), 4.4 Co–O (2.04 Å) and 2.2 Co–Cl (3.02 Å) bonds per nm², for the two new faces together.", "The slab's two sides differ, so its energy and stress are their means, and any pair of numbers is in the order of the terminations.", "The slab is bare and stoichiometric. A learned potential (PET-OMat) chose its cut and starting positions, from which r²SCAN+U relaxed it, with its middle held. A reconstruction may have been missed.", "The remaining notes are on the crystal's structure and ground state.", "In our tests on oxides, the gap in r²SCAN with a U missed measured ones by 0.5 eV on average, and was about as often too wide as too narrow.", "r²SCAN+U can choose the wrong magnetic order, or give one to a crystal that really has none.", "With a U, an order of the d orbitals can distort a crystal far more than it really does."], "caution": "Some of these results are doubtful; see the notes after them.", "structure": {"cell": {"a": 4.075, "b": 23.987, "c": 3.76}, "sites": [["Sr", "2a", 0, 0, 0], ["Sr", "4d", 0, 0.1552, 0.0044], ["Co", "4d", 0, 0.4218, 0.0071], ["O", "2b", 0, 0.5, 0.973], ["O", "4d", 0, 0.0847, 0.5039], ["O", "4d", 0, 0.4076, 0.4985], ["Cl", "4d", 0, 0.2961, 0.0031]], "relaxed_in": "r²SCAN+U (U = 2.3 eV on Co)", "starting_structure": "a measured one from the Crystallography Open Database", "slab": {"atoms": 120, "thickness_A": 20.1, "surface_cell": {"a": 7.52, "b": 12.31, "gamma": 81.2}}}, "values": {"mean_surface_energy_J_per_m2": 0.8, "ionisation_energy_eV": [6.32, 4.83], "electron_affinity_eV": [4.96, 3.47], "mean_tensile_surface_stress_averaged_over_directions_N_per_m": 1.6, "outer_atoms_move_out_from_slab_middle_A": [{"O": 0.01, "Co": -0.23}, {"Cl": 0.04}], "moment_within_spheres_of_topmost_atoms_μB": [{"Co": 2.69}, {"Co": 2.81}], "their_moment_within_spheres_in_the_crystal_μB": [{"Co": 2.8}, {"Co": 2.8}]}, "ground_state": {"method": "r²SCAN+U", "program": "dft", "energy_above_hull_meV_per_atom": 16, "magnetic_order": "antiferromagnetic"}, "notes_on_the_results": {"notes": ["Those differ slightly, which adds to the error of any difference between the runs, and can by itself fail a check.", "Relaxed in a learned potential, the crystal itself gains a little by distorting, which may have lowered this surface energy by up to 0.06 J/m².", "A calculation of the band edges in HSE06 failed.", "In the slab's middle, the orbitals that have a U started from the crystal's own filling. Near its faces they went on from a thinner slab's, which had started from that too. The free atoms were slightly shaken. Some or all of the outer Co ions ended in another filling than the crystal's. The outer ions' other fillings weren't searched, and one may lie lower.", "Another cut of this face, which the learned potential puts about as low or lower, wasn't calculated to the end or failed a check.", "The remaining notes are on the crystal's structure and ground state.", "The crystal's relaxation began in space group I4/mmm with 12 atoms in the primitive cell, and didn't keep that symmetry."]}, "run_times": {"this_property": ["The learned potential PET-OMat, first guess at the structure, which DFT may not use (24 atoms): 9 s on 4 vCPUs (AMD EPYC).", "The learned potential PET-OMat, screening and relaxations of candidate slabs, 5 runs: from 86 s (at most 96 atoms, 1 face) to 6.8 min (at most 96 atoms, 11 faces) on 16 vCPUs (AMD EPYC), summing to 17 min.", "r²SCAN+U single point, with its SCF unconverged, 4 runs (spin-polarised, cell with vacuum): from 33 min to 55 min (both of those: 120 atoms, 6 k-points) on 32 vCPUs (Intel Xeon), summing to 2.7 h.", "r²SCAN+U single point, with its SCF unconverged, 2 runs (96 atoms, 8 k-points, spin-polarised, cell with vacuum): 2.5 to 6.2 h each on 16 vCPUs (Intel Xeon).", "r²SCAN+U single point, out of memory, 3 runs (spin-polarised, cell with vacuum): from 5 s (120 atoms, 6 k-points) to 8 s (96 atoms, 8 k-points) on 32 vCPUs, summing to 19 s.", "r²SCAN+U single point, 2 runs (spin-polarised, cell with vacuum): 27 min (96 atoms, 8 k-points) and 2.3 h (120 atoms, 6 k-points) on 32 vCPUs (Intel Xeon).", "r²SCAN+U single point, 12 runs (spin-polarised): from 11 s (24 atoms, 40 k-points) to 28 min (120 atoms, 6 k-points, cell with vacuum) on 16 vCPUs, summing to 75 min.", "r²SCAN+U single point (120 atoms, 35 k-points, spin-polarised, cell with vacuum): 86 min on 32 vCPUs (Intel Xeon).", "r²SCAN+U relaxation in a fixed cell, 7 runs (spin-polarised): from 55 s (24 atoms, 42 k-points, 6 steps) to 26 min (120 atoms, 6 k-points, cell with vacuum, 13 steps) on 16 vCPUs (Intel Xeon), summing to 62 min.", "r²SCAN+U single point with band energies, 3 runs (spin-polarised): from 10 s (24 atoms, 24 k-points, bands at 1 k-point) to 18 min (120 atoms, 6 k-points, bands at 17 k-points, cell with vacuum) on 16 vCPUs, summing to 29 min.", "HSE06 single point with band energies (24 atoms, 24 k-points, bands at 4 k-points, spin-polarised): 2.2 min on 16 vCPUs (Intel Xeon).", "HSE06 single point, with its SCF unconverged, 2 runs (72 atoms, 2 k-points, spin-polarised, cell with vacuum): 11 to 18 min each on 32 vCPUs (Intel Xeon).", "Together these used 424 vCPU-hours.", "These runs were for 6 cuts of its faces together."]}}